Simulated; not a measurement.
{"formula": "C13H9CoNO5", "space_group": "C2/c", "property": "phonon spectrum", "method": {"name": "harmonic phonons by finite displacements in r²SCAN+rVV10", "program": "The DFT code for the forces and phonopy 4.13 for the interpolation, with our own scripts for the force constants and sums", "known_error": "In our tests of r²SCAN on magnetic insulators, mostly with a U, the highest optical frequency at Γ, without any longitudinal shift, was typically 1% from the measured one and at worst 35% (17 crystals), and the entropy, which lacks the spins' part, up to 22% too low (4)."}, "notes": ["The force constants are from frozen waves at 6 distinct wavevectors, on a superlattice that is at least 13 Å across.", "The LO–TO splitting is from Born charges and ε∞ found by perturbation theory with PBEsol+U, on the crystal as relaxed in PBEsol+U, with a U of 3.32 eV on Co, so the longitudinal modes and the highest frequency are less sure than the rest.", "The sums over the modes are given whether or not the crystal survives to each temperature, and leave out anharmonicity, thermal expansion and the spins' part.", "An instability between the calculated wavevectors could be missed, as could a weak one to a uniform strain.", "The Debye temperature is that of a Debye spectrum with the same mean frequency, and can lie far from the usual one, which rests on the sound waves.", "The dispersion's lines are in the reciprocal axes of the conventional cell, and run from Γ up to the wave that doubles the primitive cell. A point with * is interpolated, which is least sure for the lowest branches, and can make a real mode imaginary. At ζ = 0 the longitudinal modes have their shift for that direction. Only the lowest and the highest modes are listed, and … stands for the rest.", "Wavevectors q are in the reciprocal axes of the conventional cell.", "The remaining notes are on the crystal's structure and ground state.", "Without a U, the gap in r²SCAN+rVV10 of a compound with moments on an open d shell can be several times too narrow.", "r²SCAN+rVV10 can choose the wrong magnetic order, or give one to a crystal that really has none."], "caution": "Some of these results are doubtful; see the notes after them.", "values": {"has_imaginary_modes": null, "highest_frequency_cm-1": 3268, "optical_frequencies_at_gamma_cm-1": [33, 51, 56, 63, 77, 83, 85, 88, 91, 92, 102, 106, 111, 118, 118, 123, 128, 132, 142, 148, 156, 169, 173, 186, 194, 197, 212, 220, 223, 225, 248, 263, 265, 269, 282, 285, 291, 300, 315, 359, 390, 393, 414, 418, 418, 421, 422, 458, 460, 464, 466, 527, 533, 546, 562, 570, 570, 575, 579, 579, 594, 643, 643, 653, 654, 671, 675, 699, 706, 712, 712, 744, 748, 777, 781, 819, 821, 824, 825, 826, 832, 848, 850, 861, 862, 866, 868, 890, 891, 916, 917, 968, 970, 991, 994, 996, 998, 1010, 1013, 1033, 1033, 1043, 1047, 1072, 1072, 1104, 1104, 1108, 1110, 1147, 1147, 1167, 1167, 1180, 1183, 1187, 1191, 1193, 1194, 1227, 1231, 1299, 1300, 1324, 1330, 1362, 1363, 1365, 1365, 1385, 1389, 1401, 1414, 1415, 1416, 1499, 1500, 1510, 1511, 1514, 1514, 1543, 1575, 1580, 1588, 1599, 1601, 1604, 1629, 1630, 1634, 1643, 1645, 3166, 3166, 3168, 3168, 3182, 3182, 3182, 3182, 3183, 3183, 3184, 3184, 3213, 3213, 3267, 3267, 3268, 3268], "frequencies_at_zone_boundary_cm-1": {"q = (1, 0, 0)": [25, 35, 44, 56, 57, 65, 65, 74, 77, 80, 84, 94, 97, 106, 110, 114, 116, 117, 134, 135, 142, 156, 167, 168, 169, 171, 182, 195, 205, 211, 214, 215, 218, 222, 232, 236, 253, 259, 285, 292, 330, 330, 385, 402, 404, 412, 416, 419, 422, 425, 451, 460, 463, 468, 514, 532, 545, 557, 567, 573, 578, 580, 587, 589, 643, 644, 653, 653, 672, 675, 705, 706, 713, 714, 741, 750, 777, 781, 817, 821, 822, 824, 826, 829, 848, 850, 860, 868, 868, 869, 889, 891, 917, 918, 967, 968, 993, 994, 997, 998, 1010, 1012, 1033, 1033, 1043, 1047, 1072, 1072, 1103, 1105, 1109, 1110, 1147, 1147, 1166, 1167, 1180, 1184, 1188, 1190, 1193, 1195, 1227, 1230, 1299, 1300, 1324, 1329, 1362, 1362, 1364, 1365, 1379, 1406, 1413, 1414, 1416, 1417, 1499, 1500, 1510, 1512, 1514, 1514, 1555, 1559, 1566, 1599, 1600, 1608, 1614, 1620, 1630, 1630, 1644, 1645, 3166, 3166, 3168, 3168, 3182, 3182, 3182, 3182, 3183, 3183, 3183, 3184, 3213, 3214, 3267, 3267, 3268, 3268], "q = (1/2, 1/2, 0)": [25, 31, 35, 48, 56, 66, 70, 73, 81, 83, 88, 93, 94, 102, 112, 116, 119, 120, 128, 133, 138, 139, 146, 163, 165, 181, 191, 197, 206, 207, 210, 222, 225, 227, 229, 259, 266, 277, 279, 301, 308, 330, 375, 388, 404, 414, 414, 420, 422, 425, 456, 459, 463, 468, 523, 530, 543, 562, 565, 573, 576, 580, 589, 589, 643, 643, 653, 654, 672, 675, 702, 705, 712, 713, 746, 749, 776, 783, 820, 821, 822, 824, 826, 830, 848, 851, 864, 864, 866, 867, 891, 891, 917, 917, 967, 969, 993, 993, 998, 998, 1010, 1012, 1033, 1033, 1043, 1047, 1072, 1072, 1104, 1104, 1109, 1110, 1147, 1147, 1166, 1167, 1181, 1182, 1189, 1191, 1194, 1194, 1226, 1234, 1300, 1300, 1324, 1330, 1362, 1362, 1365, 1365, 1387, 1390, 1408, 1410, 1415, 1415, 1500, 1501, 1510, 1511, 1514, 1514, 1548, 1562, 1582, 1591, 1599, 1601, 1612, 1628, 1630, 1631, 1644, 1644, 3166, 3166, 3168, 3168, 3182, 3182, 3182, 3182, 3183, 3183, 3183, 3184, 3214, 3214, 3267, 3267, 3267, 3268], "q = (1/2, 1/2, 1/2)": [40, 46, 47, 62, 65, 75, 78, 80, 80, 85, 88, 93, 96, 101, 103, 111, 111, 122, 127, 128, 144, 144, 153, 153, 170, 188, 191, 193, 197, 204, 209, 218, 224, 229, 242, 247, 270, 273, 282, 287, 309, 326, 382, 393, 412, 414, 418, 418, 421, 422, 455, 459, 465, 468, 520, 532, 560, 561, 565, 572, 575, 576, 580, 589, 644, 644, 653, 654, 674, 675, 701, 706, 712, 713, 745, 748, 780, 780, 819, 820, 821, 827, 829, 830, 848, 848, 861, 863, 866, 868, 891, 892, 917, 919, 968, 969, 994, 994, 997, 998, 1011, 1012, 1031, 1031, 1044, 1044, 1072, 1072, 1105, 1107, 1109, 1110, 1146, 1146, 1167, 1167, 1177, 1178, 1189, 1189, 1193, 1194, 1227, 1227, 1300, 1300, 1327, 1327, 1362, 1362, 1365, 1365, 1382, 1389, 1405, 1409, 1415, 1416, 1499, 1500, 1510, 1511, 1514, 1514, 1558, 1575, 1579, 1600, 1600, 1610, 1616, 1628, 1629, 1633, 1643, 1644, 3166, 3166, 3167, 3168, 3182, 3182, 3182, 3182, 3183, 3183, 3183, 3184, 3214, 3214, 3267, 3267, 3267, 3268], "q = (0, 0, 1/2)": [42, 42, 48, 48, 70, 70, 76, 76, 85, 85, 92, 92, 101, 101, 105, 105, 119, 119, 124, 124, 141, 141, 155, 155, 180, 180, 188, 188, 202, 202, 215, 215, 232, 232, 246, 246, 274, 274, 283, 283, 316, 316, 384, 384, 416, 416, 418, 418, 420, 420, 457, 457, 467, 467, 527, 527, 561, 561, 567, 567, 575, 575, 585, 585, 644, 644, 653, 653, 675, 675, 703, 703, 712, 712, 747, 747, 780, 780, 820, 820, 823, 823, 831, 831, 848, 848, 862, 862, 867, 867, 892, 892, 917, 917, 969, 969, 994, 994, 998, 998, 1012, 1012, 1031, 1031, 1044, 1044, 1072, 1072, 1106, 1106, 1109, 1109, 1146, 1146, 1167, 1167, 1178, 1178, 1188, 1188, 1194, 1194, 1227, 1227, 1300, 1300, 1327, 1327, 1362, 1362, 1365, 1365, 1387, 1387, 1406, 1406, 1416, 1416, 1499, 1499, 1510, 1510, 1514, 1514, 1564, 1564, 1594, 1594, 1600, 1600, 1628, 1628, 1632, 1632, 1645, 1645, 3167, 3167, 3168, 3168, 3182, 3182, 3182, 3182, 3184, 3184, 3184, 3184, 3213, 3213, 3267, 3267, 3267, 3267], "q = (1, 0, 1/2)": [43, 43, 49, 49, 66, 66, 77, 77, 82, 82, 91, 91, 99, 99, 105, 105, 114, 114, 133, 133, 135, 135, 164, 164, 176, 176, 191, 191, 202, 202, 222, 222, 224, 224, 238, 238, 268, 268, 285, 285, 322, 322, 390, 390, 413, 413, 415, 415, 422, 422, 457, 457, 466, 466, 526, 526, 560, 560, 568, 568, 576, 576, 587, 587, 644, 644, 654, 654, 675, 675, 704, 704, 712, 712, 746, 746, 780, 780, 821, 821, 823, 823, 830, 830, 848, 848, 862, 862, 866, 866, 892, 892, 918, 918, 968, 968, 994, 994, 998, 998, 1011, 1011, 1031, 1031, 1044, 1044, 1072, 1072, 1106, 1106, 1109, 1109, 1146, 1146, 1167, 1167, 1178, 1178, 1188, 1188, 1194, 1194, 1227, 1227, 1300, 1300, 1327, 1327, 1362, 1362, 1365, 1365, 1385, 1385, 1407, 1407, 1416, 1416, 1499, 1499, 1511, 1511, 1514, 1514, 1562, 1562, 1597, 1597, 1601, 1601, 1627, 1627, 1630, 1630, 1645, 1645, 3166, 3166, 3168, 3168, 3182, 3182, 3182, 3182, 3183, 3183, 3184, 3184, 3213, 3213, 3267, 3267, 3267, 3267]}, "dispersion_cm-1": {"(ζ, 0, 0)": {"ζ = 0": [0, 0, 0, 34, 51, 55, 63, 77, 83, 85, 88, 92, 92, 102, 106, 111, 118, "…", 3213, 3267, 3267, 3268, 3268], "ζ = 1/2*": [16, 20, 35, 55, 55, 56, 70, 73, 80, 81, 84, 91, 99, 105, 109, "…", 3213, 3267, 3267, 3268, 3268], "ζ = 1": [25, 35, 44, 56, 57, 65, 65, 74, 77, 80, 84, 94, 97, 106, 110, "…", 3184, 3213, 3213, 3267, 3267, 3268, 3268]}, "(0, ζ, 0)": {"ζ = 0": [0, 0, 0, 33, 51, 55, 63, 77, 83, 85, 88, 91, 92, 102, 106, 111, 118, "…", 3184, 3213, 3214, 3267, 3267, 3268, 3268], "ζ = 1/2*": [27, 31, 32, 54, 60, 67, 68, 73, 75, 77, 87, 93, 101, 102, 102, 115, "…", 3214, 3267, 3267, 3267, 3268], "ζ = 1": [25, 35, 44, 56, 57, 65, 65, 74, 77, 80, 84, 94, 97, 106, 110, "…", 3184, 3213, 3213, 3267, 3267, 3268, 3268]}, "(0, 0, ζ)": {"ζ = 0": [0, 0, 0, 34, 51, 55, 64, 77, 83, 85, 88, 91, 92, 102, 106, 111, 118, "…", 3213, 3267, 3267, 3268, 3268], "ζ = 1/4*": [22, 40, 50, 52, 57, 60, 69, 77, 78, 80, 88, 94, 96, 100, 104, "…", 3213, 3213, 3267, 3267, 3267, 3268], "ζ = 1/2": [42, 42, 48, 48, 70, 70, 76, 76, 85, 85, 92, 92, 101, 101, 105, 105, 119, 119, 124, 124, 141, 141, 155, 155, 180, 180, 188, 188, 202, 202, "…", 3183, 3183, 3184, 3184, 3213, 3213, 3267, 3267, 3267, 3267]}}, "density_of_states": {"bin_width_cm-1": 200, "percent_of_modes": [16, 9, 11, 8, 13, 13, 7, 8, 4, 0, 0, 0, 0, 0, 0, 7, 3]}, "mean_frequency_cm-1": 1028, "mean_frequency_by_element_cm-1": {"N": 854, "H": 1656, "Co": 214, "C": 870, "O": 505}, "debye_temperature_of_the_mean_frequency_K": 1972, "widest_gap_cm-1": 1521, "branch_groups": [{"branches": 42, "range_cm-1": [0, 330], "kinetic_energy_percent": {"C": 45, "O": 33, "Co": 13}}, {"branches": 8, "range_cm-1": [359, 429], "kinetic_energy_percent": {"C": 48, "O": 27, "H": 18}}, {"branches": 4, "range_cm-1": [451, 468], "kinetic_energy_percent": {"C": 46, "O": 36, "H": 12}}, {"branches": 2, "range_cm-1": [514, 534], "kinetic_energy_percent": {"O": 57, "C": 37}}, {"branches": 8, "range_cm-1": [543, 594], "kinetic_energy_percent": {"O": 46, "C": 35}}, {"branches": 2, "range_cm-1": [643, 644], "kinetic_energy_percent": {"C": 92}}, {"branches": 2, "range_cm-1": [653, 654], "kinetic_energy_percent": {"C": 86}}, {"branches": 2, "range_cm-1": [671, 676], "kinetic_energy_percent": {"H": 51, "C": 42}}, {"branches": 4, "range_cm-1": [699, 714], "kinetic_energy_percent": {"C": 71, "O": 21}}, {"branches": 2, "range_cm-1": [741, 751], "kinetic_energy_percent": {"C": 58, "H": 31, "O": 10}}, {"branches": 2, "range_cm-1": [776, 783], "kinetic_energy_percent": {"H": 49, "N": 25, "C": 23}}, {"branches": 6, "range_cm-1": [817, 832], "kinetic_energy_percent": {"C": 49, "H": 29, "O": 22}}, {"branches": 6, "range_cm-1": [847, 869], "kinetic_energy_percent": {"C": 45, "H": 31, "O": 24}}, {"branches": 2, "range_cm-1": [889, 893], "kinetic_energy_percent": {"C": 56, "H": 41}}, {"branches": 2, "range_cm-1": [916, 919], "kinetic_energy_percent": {"H": 71, "C": 26}}, {"branches": 2, "range_cm-1": [967, 970], "kinetic_energy_percent": {"H": 72, "C": 28}}, {"branches": 4, "range_cm-1": [991, 999], "kinetic_energy_percent": {"H": 72, "C": 28}}, {"branches": 2, "range_cm-1": [1010, 1013], "kinetic_energy_percent": {"H": 74, "C": 26}}, {"branches": 2, "range_cm-1": [1031, 1033], "kinetic_energy_percent": {"C": 64, "H": 36}}, {"branches": 2, "range_cm-1": [1043, 1047], "kinetic_energy_percent": {"C": 82, "H": 17}}, {"branches": 2, "range_cm-1": [1072, 1072], "kinetic_energy_percent": {"C": 61, "H": 39}}, {"branches": 4, "range_cm-1": [1103, 1111], "kinetic_energy_percent": {"H": 72, "C": 26}}, {"branches": 2, "range_cm-1": [1146, 1147], "kinetic_energy_percent": {"C": 51, "H": 37, "O": 12}}, {"branches": 2, "range_cm-1": [1166, 1167], "kinetic_energy_percent": {"C": 54, "H": 28, "O": 18}}, {"branches": 6, "range_cm-1": [1177, 1195], "kinetic_energy_percent": {"H": 70, "C": 20}}, {"branches": 2, "range_cm-1": [1226, 1234], "kinetic_energy_percent": {"N": 42, "H": 27, "C": 17, "O": 14}}, {"branches": 2, "range_cm-1": [1299, 1300], "kinetic_energy_percent": {"H": 76, "C": 24}}, {"branches": 2, "range_cm-1": [1324, 1330], "kinetic_energy_percent": {"C": 59, "N": 33}}, {"branches": 4, "range_cm-1": [1362, 1365], "kinetic_energy_percent": {"C": 60, "H": 37}}, {"branches": 6, "range_cm-1": [1379, 1419], "kinetic_energy_percent": {"C": 67, "O": 23}}, {"branches": 2, "range_cm-1": [1499, 1503], "kinetic_energy_percent": {"C": 47, "H": 44}}, {"branches": 4, "range_cm-1": [1510, 1514], "kinetic_energy_percent": {"C": 59, "H": 35}}, {"branches": 10, "range_cm-1": [1543, 1636], "kinetic_energy_percent": {"C": 81, "O": 11}}, {"branches": 2, "range_cm-1": [1643, 1645], "kinetic_energy_percent": {"C": 83, "H": 12}}, {"branches": 4, "range_cm-1": [3166, 3168], "kinetic_energy_percent": {"H": 92}}, {"branches": 8, "range_cm-1": [3181, 3184], "kinetic_energy_percent": {"H": 92}}, {"branches": 2, "range_cm-1": [3213, 3214], "kinetic_energy_percent": {"H": 91}}, {"branches": 4, "range_cm-1": [3267, 3268], "kinetic_energy_percent": {"H": 91}}], "zero_point_energy_meV_per_atom": 191.1, "vibrational_free_energy_meV_per_atom": {"50 K": 191, "100 K": 190, "200 K": 184, "298 K": 175, "600 K": 127, "1000 K": 24}, "vibrational_entropy_J_per_K_mol_atoms": {"50 K": 1.3, "100 K": 3.4, "200 K": 7.3, "298 K": 10.7, "600 K": 19.9, "1000 K": 29.2}, "isochoric_heat_capacity_J_per_K_mol_atoms": {"50 K": 2.1, "100 K": 4.2, "200 K": 7.2, "298 K": 10.0, "600 K": 16.3, "1000 K": 20.1}, "isochoric_specific_heat_at_298_K_J_per_g_K": 0.913, "mean_on_site_force_constant_N_per_m": {"N": 808, "H": 230, "Co": 194, "C": 804, "O": 398}, "rms_displacement_along_one_axis_at_298_K_Å": null, "rms_displacement_along_one_axis_at_0_K_Å": null, "rms_displacement_by_axis_at_298_K_Å": null}, "structure": {"cell": {"a": 19.941, "b": 9.177, "c": 6.992, "beta": 106.45}, "sites": [["N", "4e", 0, 0.2593, 0.25], ["H", "4e", 0, 0.6755, 0.25], ["H", "8f", 0.1125, 0.464, 0.8439], ["H", "8f", 0.1068, 0.2604, 0.3365], ["H", "8f", 0.1851, 0.1355, 0.2142], ["H", "8f", 0.1929, 0.2741, 0.638], ["Co", "4a", 0, 0, 0], ["C", "4e", 0, 0.5576, 0.25], ["C", "8f", 0.0617, 0.3304, 0.3003], ["C", "8f", 0.0625, 0.4805, 0.302], ["C", "8f", 0.1073, 0.1513, 0.8332], ["C", "8f", 0.1814, 0.2014, 0.918], ["C", "8f", 0.2137, 0.1875, 0.1224], ["C", "8f", 0.2183, 0.2637, 0.7963], ["O", "4e", 0, 0.1143, 0.25], ["O", "8f", 0.071, 0.143, 0.954], ["O", "8f", 0.0865, 0.1249, 0.6488]], "relaxed_in": "r²SCAN+rVV10", "starting_structure": "a measured one from the Crystallography Open Database"}, "ground_state": {"method": "r²SCAN+rVV10", "program": "dft", "energy_above_hull_meV_per_atom": 252, "magnetic_order": "ferromagnetic", "kind_of_order_is_decided_in_this_method": false}, "notes_on_the_results": {"notes": ["The mode of 25 cm⁻¹ at the zone-boundary point q = (1, 0, 0) is within the calculation's noise of zero, and so might be imaginary.", "The optical frequencies at Γ are without the shift of the longitudinal modes, which takes none above the highest.", "The zone's boundary is listed only where a wave doubles the cell. The softest mode there has 72% of its kinetic energy on C, and moves the atoms mostly along c. H moves furthest.", "A mode at Γ or on the zone's boundary is too soft, beside the calculation's noise, to be sure of its frequency or that it's real, so the displacements are unsettled and may be far off, and the sums at 50 to 200 K are less sure than the rest.", "The forces are those of its calculated ferromagnetic order at 0 K.", "The remaining notes are on the crystal's structure and ground state.", "The crystal's relaxation moved far from the starting structure.", "The magnetic order is undecided, since the lowest states are too close to rank with confidence."]}, "run_times": {"this_property": ["r²SCAN+rVV10 single point, 408 runs (spin-polarised): from 58 s (58 atoms, 64 k-points) to 15 min (116 atoms, 32 k-points) on 16 vCPUs, summing to 16 h.", "PBEsol+U single point, 3 runs (58 atoms, spin-polarised): from 7 s (16 k-points) to 27 s (60 k-points) on 16 vCPUs (AMD EPYC), summing to 42 s.", "PBEsol+U search for the lowest filling of the orbitals (58 atoms, 9 k-points, spin-polarised, light settings): 2.8 min on 4 vCPUs (AMD EPYC).", "PBEsol+U relaxation, 2 runs (58 atoms, 16 k-points, spin-polarised): 12 s (2 steps) and 32 s (14 steps) on 16 vCPUs (AMD EPYC).", "PBEsol+U single point with band energies, 2 runs (58 atoms, 60 k-points, spin-polarised): 36 s (bands at 48 k-points) and 38 s (bands at 16 k-points) on 16 vCPUs.", "PBEsol+U DFPT permittivity and Born charges with their ground state (58 atoms, 24 k-points, further k-points of its own for the field's response, spin-polarised): 3.7 min on 16 vCPUs (AMD EPYC).", "phonopy, phonon spectrum and thermal properties from given force constants (58 atoms): 30 s on 4 vCPUs (AMD EPYC).", "phonopy, phonon density of states from given force constants (58 atoms): 11 s on 4 vCPUs (AMD EPYC).", "phonopy, phonon dispersion from given force constants (58 atoms): 2 s on 4 vCPUs (AMD EPYC).", "Together these used 255 vCPU-hours."]}}